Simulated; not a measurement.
{"series": "The ions of WHX5, in the gas", "what_changes": "the ligand X", "about": "These values are gathered from the members' own records, and the series may have further members that aren't given here. A pair of members is compared in the methods that have both. The methods disagree on it if two put it in opposite orders, each by more than any stated margin, and it's otherwise too close to tell if one is within that margin. Signs are counted likewise. A percentage is null where the mean size is within the margin. Agreement between methods doesn't show that they're right.", "quantities": [{"quantity": "the vertical ionisation energy, in eV", "methods_and_checks": ["Single points in PySCF, in a triple-zeta basis with diffuse functions (quadruple zeta for CCSD(T)), on ωB97X-D3(BJ) structures, with a shared spin–orbit shift and, unless the value is vertical, zero-point energy. A member may never have been made. The check that follows covers only the members that are marked as within it. On 24 measured vertical ionisation energies of transition metals' compounds (d⁰ and d¹⁰ halides and oxides, metallocenes and two carbonyls), ωB97M-V is off by a mean of 0.22 eV (2.3%), which passes the limit of 5% that was set beforehand, as do its trends."], "members": [{"member": "WHEt5 (X = Et)", "note": "WHEt5 has 1 further W–H contact at a bonding distance (2.16 Å). In B2GP-PLYP-D3(BJ), WHEt5⁺ at the neutral's structure slid away from the electronic state that it started in.", "ωB97M-V": 8.45, "PBE0-D3(BJ)": 8.08, "r²SCAN-D4": 7.85, "B2GP-PLYP-D3(BJ)": 8.49}, {"member": "WHF5 (X = F)", "ωB97M-V": 13.02, "PBE0-D3(BJ)": 12.75, "r²SCAN-D4": 12.42, "B2GP-PLYP-D3(BJ)": 12.79, "CCSD(T)": 12.96}, {"member": "WHCl5 (X = Cl)", "note": "In B2GP-PLYP-D3(BJ), WHCl5⁺ at the neutral's structure slid away from the electronic state that it started in.", "ωB97M-V": 10.65, "PBE0-D3(BJ)": 10.3, "r²SCAN-D4": 10.04, "B2GP-PLYP-D3(BJ)": 10.64, "CCSD(T)": 10.53}], "agreement": {"margin": 0.05, "all methods": {"on_each_member's_sign": {"agree": 3, "disagree": 0}, "on_each_pair's_order": {"agree": 3, "disagree": 0}}, "PBE0-D3(BJ) against ωB97M-V": {"on_each_member's_sign": {"agree": 3, "disagree": 0}, "on_each_pair's_order": {"agree": 3, "disagree": 0}, "mean_difference": -0.33, "mean_absolute_difference_as_percent_of_the_mean_size": 3.1, "mean_absolute_difference_in_changes_between_members_as_percent_of_their_mean_size": 2.2}, "r²SCAN-D4 against ωB97M-V": {"on_each_member's_sign": {"agree": 3, "disagree": 0}, "on_each_pair's_order": {"agree": 3, "disagree": 0}, "mean_difference": -0.603, "mean_absolute_difference_as_percent_of_the_mean_size": 5.6, "mean_absolute_difference_in_changes_between_members_as_percent_of_their_mean_size": 0.2}, "B2GP-PLYP-D3(BJ) against ωB97M-V": {"on_each_member's_sign": {"agree": 3, "disagree": 0}, "on_each_pair's_order": {"agree": 3, "disagree": 0}, "mean_difference": -0.0667, "mean_absolute_difference_as_percent_of_the_mean_size": 0.9, "mean_absolute_difference_in_changes_between_members_as_percent_of_their_mean_size": 5.9}, "CCSD(T) against ωB97M-V": {"on_each_member's_sign": {"agree": 2, "disagree": 0}, "on_each_pair's_order": {"agree": 1, "disagree": 0}, "mean_difference": -0.09, "mean_absolute_difference_as_percent_of_the_mean_size": 0.8, "mean_absolute_difference_in_changes_between_members_as_percent_of_their_mean_size": 2.5}}}, {"quantity": "the adiabatic ionisation energy, in eV", "methods_and_checks": ["Single points in PySCF, in a triple-zeta basis with diffuse functions (quadruple zeta for CCSD(T)), on ωB97X-D3(BJ) structures, with a shared spin–orbit shift and, unless the value is vertical, zero-point energy. A member may never have been made. Each ion has the lowest form that any start reached. Other isomers weren't searched for, and may lie lower. The check that follows covers only the members that are marked as within it. On 23 measured adiabatic ionisation energies of transition metals' compounds (small oxides, carbonyls, Cp compounds and three monofluorides), ωB97M-V is off by a mean of 0.22 eV (2.9%), which passes the limit of 5% that was set beforehand, as do its trends."], "members": [{"member": "WHEt5 (X = Et)", "note": "WHEt5 has 1 further W–H contact at a bonding distance (2.16 Å). WHEt5⁺ has 1 stretched or broken W–C bond (3.48 Å), 1 stretched or broken W–H bond (2.99 Å) and 1 new C–H contact at a bonding distance (1.11 Å). So this value isn't comparable with an intact ion's.", "ωB97M-V": 5.52, "PBE0-D3(BJ)": 5.4, "r²SCAN-D4": 5.46, "B2GP-PLYP-D3(BJ)": 5.55}, {"member": "WHF5 (X = F)", "note": "WHF5⁺ has 1 stretched or broken W–H bond (2.94 Å) and 1 new F–H contact at a bonding distance (0.94 Å). So this value isn't comparable with an intact ion's.", "ωB97M-V": 8.86, "PBE0-D3(BJ)": 8.96, "r²SCAN-D4": 9.2, "B2GP-PLYP-D3(BJ)": 8.95, "CCSD(T)": 8.92}, {"member": "WHCl5 (X = Cl)", "note": "WHCl5⁺ has 1 stretched or broken W–H bond (3.23 Å) and 1 new Cl–H contact at a bonding distance (1.29 Å). So this value isn't comparable with an intact ion's.", "ωB97M-V": 7.33, "PBE0-D3(BJ)": 7.45, "r²SCAN-D4": 7.57, "B2GP-PLYP-D3(BJ)": 7.47, "CCSD(T)": 7.48}], "agreement": {"margin": 0.05, "all methods": {"on_each_member's_sign": {"agree": 3, "disagree": 0}, "on_each_pair's_order": {"agree": 3, "disagree": 0}}, "PBE0-D3(BJ) against ωB97M-V": {"on_each_member's_sign": {"agree": 3, "disagree": 0}, "on_each_pair's_order": {"agree": 3, "disagree": 0}, "mean_difference": 0.0333, "mean_absolute_difference_as_percent_of_the_mean_size": 1.6, "mean_absolute_difference_in_changes_between_members_as_percent_of_their_mean_size": 7.2}, "r²SCAN-D4 against ωB97M-V": {"on_each_member's_sign": {"agree": 3, "disagree": 0}, "on_each_pair's_order": {"agree": 3, "disagree": 0}, "mean_difference": 0.173, "mean_absolute_difference_as_percent_of_the_mean_size": 2.9, "mean_absolute_difference_in_changes_between_members_as_percent_of_their_mean_size": 12.0}, "B2GP-PLYP-D3(BJ) against ωB97M-V": {"on_each_member's_sign": {"agree": 3, "disagree": 0}, "on_each_pair's_order": {"agree": 3, "disagree": 0}, "mean_difference": 0.0867, "mean_absolute_difference_as_percent_of_the_mean_size": 1.2, "mean_absolute_difference_in_changes_between_members_as_percent_of_their_mean_size": 3.3}, "CCSD(T) against ωB97M-V": {"on_each_member's_sign": {"agree": 2, "disagree": 0}, "on_each_pair's_order": {"agree": 1, "disagree": 0}, "mean_difference": 0.105, "mean_absolute_difference_as_percent_of_the_mean_size": 1.3, "mean_absolute_difference_in_changes_between_members_as_percent_of_their_mean_size": 5.9}}}, {"quantity": "the adiabatic electron affinity, in eV", "methods_and_checks": ["Single points in PySCF, in a triple-zeta basis with diffuse functions (quadruple zeta for CCSD(T)), on ωB97X-D3(BJ) structures, with a shared spin–orbit shift and, unless the value is vertical, zero-point energy. A member may never have been made. Each ion has the lowest form that any start reached. Other isomers weren't searched for, and may lie lower. The check that follows covers only the members that are marked as within it. On 36 measured adiabatic electron affinities of transition metals' compounds (mostly oxides and carbonyls, with only two halides), ωB97M-V is off by a mean of 0.20 eV (9.8%), which passes the limit of 12% that was set beforehand, as do its trends."], "members": [{"member": "WHEt5 (X = Et)", "note": "WHEt5 has 1 further W–H contact at a bonding distance (2.16 Å).", "ωB97M-V": 1.27, "PBE0-D3(BJ)": 1.02, "r²SCAN-D4": 0.98, "B2GP-PLYP-D3(BJ)": 1.0}, {"member": "WHF5 (X = F)", "ωB97M-V": 3.17, "PBE0-D3(BJ)": 2.92, "r²SCAN-D4": 2.68, "B2GP-PLYP-D3(BJ)": 3.04, "CCSD(T)": 3.16}, {"member": "WHCl5 (X = Cl)", "ωB97M-V": 3.98, "PBE0-D3(BJ)": 3.69, "r²SCAN-D4": 3.57, "B2GP-PLYP-D3(BJ)": 3.66, "CCSD(T)": 3.83}], "agreement": {"margin": 0.05, "all methods": {"on_each_member's_sign": {"agree": 3, "disagree": 0}, "on_each_pair's_order": {"agree": 3, "disagree": 0}}, "PBE0-D3(BJ) against ωB97M-V": {"on_each_member's_sign": {"agree": 3, "disagree": 0}, "on_each_pair's_order": {"agree": 3, "disagree": 0}, "mean_difference": -0.263, "mean_absolute_difference_as_percent_of_the_mean_size": 9.4, "mean_absolute_difference_in_changes_between_members_as_percent_of_their_mean_size": 1.5}, "r²SCAN-D4 against ωB97M-V": {"on_each_member's_sign": {"agree": 3, "disagree": 0}, "on_each_pair's_order": {"agree": 3, "disagree": 0}, "mean_difference": -0.397, "mean_absolute_difference_as_percent_of_the_mean_size": 14.1, "mean_absolute_difference_in_changes_between_members_as_percent_of_their_mean_size": 7.4}, "B2GP-PLYP-D3(BJ) against ωB97M-V": {"on_each_member's_sign": {"agree": 3, "disagree": 0}, "on_each_pair's_order": {"agree": 3, "disagree": 0}, "mean_difference": -0.24, "mean_absolute_difference_as_percent_of_the_mean_size": 8.6, "mean_absolute_difference_in_changes_between_members_as_percent_of_their_mean_size": 7.0}, "CCSD(T) against ωB97M-V": {"on_each_member's_sign": {"agree": 2, "disagree": 0}, "on_each_pair's_order": {"agree": 1, "disagree": 0}, "mean_difference": -0.08, "mean_absolute_difference_as_percent_of_the_mean_size": 2.2, "mean_absolute_difference_in_changes_between_members_as_percent_of_their_mean_size": 17.3}}}, {"quantity": "the peak of the total cross section for ionisation by electrons, in Å²", "methods_and_checks": ["The binary-encounter-Bethe (BEB) model, on PySCF's Hartree–Fock orbitals with its threshold moved to DFT's ionisation energy, or on G₀W₀'s levels from ωB97X-D3(BJ). Both have core potentials beyond Ne. On 1 measured peak cross section of a transition metal's compound, BEB on Hartree–Fock's levels is off by 0.30 Å² (2.0%), but that is too few to judge."], "members": [{"member": "WHEt5 (X = Et)", "note": "WHEt5 has 1 further W–H contact at a bonding distance (2.16 Å).", "BEB on Hartree–Fock's levels": 33.9, "BEB on G₀W₀'s levels": 39.6}, {"member": "WHF5 (X = F)", "BEB on Hartree–Fock's levels": 8.27, "BEB on G₀W₀'s levels": 10.2}, {"member": "WHCl5 (X = Cl)", "BEB on Hartree–Fock's levels": 19.0, "BEB on G₀W₀'s levels": 22.5}], "agreement": {"BEB on G₀W₀'s levels against BEB on Hartree–Fock's levels": {"on_each_member's_sign": {"agree": 3, "disagree": 0}, "on_each_pair's_order": {"agree": 3, "disagree": 0}, "mean_difference": 3.71, "mean_absolute_difference_as_percent_of_the_mean_size": 18.2, "mean_absolute_difference_in_changes_between_members_as_percent_of_their_mean_size": 14.7}}}, {"quantity": "the mean static electronic polarisability, in Å³", "methods_and_checks": ["ωB97M-V without its VV10 term, in PySCF, with all electrons in x2c-TZVPPall and diffuse functions. The polarisability is the electronic part alone, from the dipole in small static fields. The check that follows covers only the members that are marked as within it. On 16 measured polarisabilities (of hydrides, halides, three metallocenes and OsO4), ωB97M-V is off by a mean of 0.31 Å³ (3.6%), which passes the limit of 6% that was set beforehand, as do its trends."], "members": [{"member": "WHEt5 (X = Et)", "note": "WHEt5 has 1 further W–H contact at a bonding distance (2.16 Å).", "ωB97M-V": 26.6}, {"member": "WHF5 (X = F)", "ωB97M-V": 6.85}, {"member": "WHCl5 (X = Cl)", "ωB97M-V": 18.2}]}]}